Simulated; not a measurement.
{"formula": "MgCdTe2", "space_group": "Cm", "property": "surface energy and band edges", "of": {"face": "(0 0 1)", "terminations": ["half a plane of Cd, with Te at 1.50 Å and Mg at 1.95 Å beneath it as cut", "half a plane of Cd, with Te at 0.47 Å and Cd at 1.97 Å beneath it as cut"]}, "method": {"name": "r²SCAN+rVV10 on a slab", "program": "dft"}, "notes": ["The cut leaves half of one plane on each side, and a face that ends in a whole plane can have very different values.", "The cut breaks 5.7 Cd–Te (2.82 to 2.83 Å) and 2.9 Mg–Te (2.78 Å) bonds per nm², for the two new faces together.", "The slab's two sides differ, so its energy and stress are their means, and any pair of numbers is in the order of the terminations.", "The slab is bare and stoichiometric. A learned potential (PET-OMat) chose its cut.", "The values leave out spin–orbit coupling.", "The remaining notes are on the crystal's structure and ground state.", "The gap in r²SCAN+rVV10 is typically 20 to 30% too narrow, by our tests.", "With spin–orbit coupling a gap in r²SCAN+rVV10 is usually too narrow, so it needn't be nearer the real one than the gap without."], "caution": "Some of these results are doubtful; see the notes after them.", "values": {"mean_surface_energy_J_per_m2": null, "ionisation_energy_eV": null, "electron_affinity_eV": null}, "structure": {"cell": {"a": 15.197, "b": 4.586, "c": 7.92, "beta": 100.07}, "sites": [["Mg", "2a", 0, 0, 0], ["Mg", "2a", 0.2507, 0, 0.7508], ["Cd", "2a", 0.5011, 0, 0.5003], ["Cd", "2a", 0.7504, 0, 0.2471], ["Te", "2a", 0.065, 0, 0.6922], ["Te", "2a", 0.3123, 0, 0.4398], ["Te", "2a", 0.5613, 0, 0.1826], ["Te", "2a", 0.814, 0, 0.9322]], "relaxed_in": "r²SCAN+rVV10", "starting_structure": "a calculated one from the Alexandria database", "slab": {"atoms": 48, "thickness_A": 23.4, "surface_cell": {"a": 7.94, "b": 9.17, "gamma": 106.8}}}, "ground_state": {"method": "r²SCAN+rVV10", "program": "dft", "energy_above_hull_meV_per_atom": 2, "magnetic_order": "none"}, "notes_on_the_results": {"notes": ["As cut, the slab has an electric field inside, from a polar cut or from charge that passes between its sides, and it wasn't relaxed. Another termination of this face needn't have one. Such a field tilts a slab's levels, and makes its energy depend on its thickness. So its figures are unreliable, and none is given as a value."], "on_the_method": {"known_error": "None applies, since it gives no value."}}, "run_times": {"this_property": ["The learned potential PET-OMat, first guess at the structure, which DFT may not use (8 atoms): 11 s on 4 vCPUs (AMD EPYC).", "The learned potential PET-OMat, screening and relaxations of candidate slabs, 5 runs (at most 128 atoms): from 26 s (1 face) to 2.9 min (16 faces) on 16 vCPUs (Intel Xeon), summing to 5.5 min.", "r²SCAN+rVV10 relaxation in a fixed cell, 6 runs (cell with vacuum): from 39 s (40 atoms, 4 k-points, 4 steps) to 1.7 min (64 atoms, 6 k-points, 5 steps) on 16 vCPUs (AMD EPYC), summing to 7.0 min.", "r²SCAN+rVV10 single point, 25 runs: from 12 s (16 atoms, 36 k-points) to 3.1 min (48 atoms, 42 k-points, cell with vacuum) on 16 vCPUs (AMD EPYC), summing to 27 min.", "r²SCAN+rVV10 single point, 5 runs: from 15 s (8 atoms, 55 k-points) to 41 s (40 atoms, 2 k-points, cell with vacuum) on 4 vCPUs (AMD EPYC), summing to 1.9 min.", "r²SCAN+rVV10 single point with band energies, 3 runs (64 atoms, cell with vacuum): from 2.2 min (5 k-points, bands at 13 k-points) to 3.6 min (6 k-points, bands at 17 k-points) on 16 vCPUs (AMD EPYC), summing to 9.0 min.", "r²SCAN+rVV10 single point with band energies, 2 runs (8 atoms, 36 k-points, bands at 1 k-point): 11 s each on 4 vCPUs (AMD EPYC).", "HSE06 single point with band energies (8 atoms, 36 k-points, bands at 1 k-point): 15 s on 16 vCPUs (AMD EPYC).", "HSE06 single point, 3 runs (40 atoms, cell with vacuum): from 67 s (2 k-points) to 2.3 min (3 k-points) on 16 vCPUs (AMD EPYC), summing to 4.7 min.", "Together these used 14 vCPU-hours.", "These runs were for 8 cuts of its faces together."]}}